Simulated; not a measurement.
{"formula": "PbBr2", "space_group": "Pnma", "property": "Seebeck coefficient against doping and temperature", "of": {"carriers": "holes"}, "method": {"name": "Boltzmann equation at a constant relaxation time, on HSE06's bands with spin–orbit coupling, as our own script fitted them to its levels and r²SCAN's", "program": "The DFT code and BoltzTraP2 26.3.1", "known_error": "In our only tests with gaps over 1 eV in r²SCAN, on three oxides and TiCoSb, whose gaps reach 2.2 eV, it fell short of all 14 measured coefficients, typically by a third. Our checks add no k-points between the lines that a note describes, so a value can occasionally be off by several times what they show, above all where many bands cross near an edge, as in a supercell."}, "notes": ["Each mass is that of one parabolic band with as many holes and the same conductivity or Seebeck coefficient.", "The values without an axis are for grains of all orientations side by side.", "While one sign of carrier conducts, the coefficient depends on how the relaxation time changes with energy, and not on its length. The second set of values has scattering in proportion to the density of states, which in doped crystals missed measurements by more, nearly always falling short, and sometimes had the wrong sign.", "Doping only moves the Fermi level in the static crystal's bands, which is crude at 10²¹ per cm³. Phonon drag and polarons are left out, and whether the crystal can be so doped or so heated isn't calculated.", "The remaining notes are on the crystal's structure and ground state.", "Without spin–orbit coupling, the gap in r²SCAN+rVV10 of a halide of Tl or Pb is typically about 10% too narrow.", "With spin–orbit coupling a gap in r²SCAN+rVV10 is usually too narrow, so it needn't be nearer the real one than the gap without."], "caution": "Some of these results are doubtful; see the notes after them.", "values": {"net_doping_per_cm3": [1e+18, 1e+19, 1e+20, 1e+21], "seebeck_coefficient_microvolt_per_K": {"300 K": [768, 569, 371, 172], "600 K": [821, 623, 424, 226], "900 K": [850, 652, 453, 254]}, "seebeck_coefficient_with_scattering_by_density_of_states_microvolt_per_K": {"300 K": [751, 553, 355, 157], "600 K": [811, 613, 414, 217], "900 K": [846, 648, 449, 252]}, "seebeck_coefficient_by_axis_microvolt_per_K": {"a": {"300 K": [796, 597, 398, 196], "600 K": [847, 648, 450, 250], "900 K": [874, 675, 477, 277]}, "b": {"300 K": [756, 558, 359, 159], "600 K": [806, 607, 409, 210], "900 K": [836, 638, 440, 241]}, "c": {"300 K": [776, 578, 380, 185], "600 K": [833, 635, 436, 238], "900 K": [854, 656, 458, 257]}}, "conductivity_over_relaxation_time_1e18_per_ohm_m_s": {"300 K": [0.0079, 0.079, 0.79, 7.8], "600 K": [0.007, 0.07, 0.69, 6.8], "900 K": [0.0062, 0.062, 0.62, 6.0]}, "conductivity_over_relaxation_time_by_axis_1e18_per_ohm_m_s": {"a": {"300 K": [0.0043, 0.043, 0.44, 4.7], "600 K": [0.0047, 0.047, 0.47, 4.8], "900 K": [0.0047, 0.047, 0.47, 4.7]}, "b": {"300 K": [0.015, 0.15, 1.4, 14], "600 K": [0.011, 0.11, 1.1, 11], "900 K": [0.0095, 0.094, 0.94, 9.0]}, "c": {"300 K": [0.0049, 0.049, 0.49, 4.9], "600 K": [0.0048, 0.048, 0.48, 4.8], "900 K": [0.0044, 0.044, 0.44, 4.3]}}, "fermi_level_below_the_valence_band_top_eV": {"300 K": [-0.17, -0.11, -0.05, 0.02], "600 K": [-0.39, -0.27, -0.15, -0.02], "900 K": [-0.62, -0.45, -0.27, -0.08]}, "conductivity_mass_in_electron_masses": {"300 K": [3.6, 3.6, 3.6, 3.6], "600 K": [4.0, 4.0, 4.1, 4.2], "900 K": [4.6, 4.6, 4.6, 4.7]}, "seebeck_mass_in_electron_masses": {"300 K": [8.4, 8.4, 8.3, 7.5], "600 K": [6.3, 6.3, 6.3, 6.0], "900 K": [5.3, 5.3, 5.3, 5.1]}, "highest_power_factor_over_relaxation_time_1e10_W_per_m_K2_s": {"300 K": 23, "600 K": 34, "900 K": 39}, "doping_at_that_power_factor_per_cm3": {"300 K": 1e+21, "600 K": 1e+21, "900 K": 1e+21}, "seebeck_coefficient_at_that_power_factor_microvolt_per_K": {"300 K": 175, "600 K": 226, "900 K": 254}, "gap_of_these_bands_eV": 3.41}, "structure": {"cell": {"a": 8.004, "b": 4.725, "c": 9.58}, "sites": [["Pb", "4c", 0.2344, 0.25, 0.0895], ["Br", "4c", 0.0172, 0.25, 0.8384], ["Br", "4c", 0.1419, 0.25, 0.4206]], "relaxed_in": "r²SCAN+rVV10", "starting_structure": "a measured one from the Crystallography Open Database"}, "ground_state": {"method": "r²SCAN+rVV10", "program": "dft", "energy_above_hull_meV_per_atom": 0, "magnetic_order": "none"}, "notes_on_the_results": {"notes": ["The bands are r²SCAN's, corrected by a fit to HSE06's own levels at 38 k-points. Near the edges the fit misses a point that is left out of it by about 3 meV, on average.", "The bands have a gap of 3.41 eV, against a gap of 2.91 eV in r²SCAN with spin–orbit coupling.", "Within 0.3 eV of their top, the valence bands have maxima at a point near k = (0.5, 0.39, 0) (2 valleys), at a point near k = (0.29, 0.5, 0) (2 valleys, 0.03 eV lower), at a point near k = (0.5, 0.39, 0) (2 valleys, 0.04 eV lower), at a point near k = (0.02, 0, 0.25) (2 valleys, 0.08 eV lower) and further off at other points. Here k is in the reciprocal axes of the conventional cell. Valleys with a barrier of under 15 meV between them count as one. Where two bands cross, the interpolation can make the crossing look like a valley.", "The sums count the calculated bands' states within 1.2 eV of the band edges, with BoltzTraP2's limit on the Fermi function's argument (fd._FD_XMAX) set to 60. For the second set, our script finds the mean squared velocity at each energy in bins of 0.005 meV, on up to eight randomly shifted k-meshes.", "BoltzTraP2 interpolated the bands from 665 k-points that symmetry leaves distinct, and misses further points near the edges by about 1 meV. The crystal's lattice planes lie up to 9.6 Å apart, so each k-point near a band edge was put on a line of 12 across the zone, at right angles to those planes. As a check, the sums were repeated with lines of half as many, and with a Fourier series that is smoother from one line to the next, each time with other random shifts. That changes the given tables of Seebeck coefficients and conductivities by 2% or less, with a coefficient's size taken as at least 86 μV/K and at most 500.", "The highest power factor is sought among the dopings of 10¹⁷ to 10²¹ per cm³ that give the coefficient the carriers' own sign, and leave the Fermi level within 0.5 eV of the gap. At 600 and 900 K it is still rising at one of those limits."]}, "run_times": {"this_property": ["r²SCAN single point, 2 runs (12 atoms): 5 s (45 k-points) and 7 s (108 k-points) on 4 vCPUs (AMD EPYC).", "r²SCAN single point with band energies, 3 runs (12 atoms, 45 k-points): from 5 s (bands at 56 k-points) to 9 s (bands at 77 k-points) on 16 vCPUs, summing to 21 s.", "r²SCAN single point with band energies (12 atoms, 45 k-points, bands at 30 k-points): 9 s on 4 vCPUs (AMD EPYC).", "r²SCAN+SOC single point with band energies, 8 runs (12 atoms, 45 k-points): from 13 s (bands at 8 k-points) to 71 s (bands at 81 k-points) on 16 vCPUs (Intel Xeon), summing to 4.4 min.", "Gaussian-process model of a hybrid's correction to the bands, 3 runs: 2 to 3 s each on 4 vCPUs (AMD EPYC), summing to 7 s.", "HSE06+SOC single point with band energies, 2 runs (12 atoms, 12 k-points, light settings): 76 s (bands at 12 k-points) and 3.4 min (bands at 18 k-points) on 16 vCPUs.", "r²SCAN+SOC single point with band energies, 4 runs (12 atoms, 45 k-points, bands at 97 k-points): 96 s to 2.2 min each on 16 vCPUs (Intel Xeon), summing to 7.3 min.", "BoltzTraP2, band interpolation and Boltzmann transport, 3 runs (12 atoms, 16 bands): from 25 s (665 irreducible k-points) to 28 s (502 irreducible k-points) on 4 vCPUs (AMD EPYC), summing to 80 s.", "BoltzTraP2, band interpolation and search for valleys (12 atoms, 16 bands, 283 irreducible k-points): 5 s on 4 vCPUs (AMD EPYC).", "Together these used 4.6 vCPU-hours."]}}